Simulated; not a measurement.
{"film": "Ir", "face": "Ir(100)", "precursor": "Ir(cod)Cp", "co_reactants": ["O2", "H2"], "abbreviations": {"cod": "1,5-cyclooctadiene, C8H12", "CpH": "cyclopentadiene, C5H6", "Cp": "cyclopentadienyl, C5H5"}, "about": "A calculated cycle of thermal atomic layer deposition (ALD), in growth on one face of the film itself, so it says nothing of nucleation on another material. Its values are calculated, and use a measurement only where they say so. The precursor and the process may never have been tried, and volatility wasn't calculated. * marks an adsorbed species, (g) a gas and (s) a solid. Formulas show which atoms are joined, and no multiple bonds.", "caveat": "In rev-vdW-DF2's tests of this slab with Cl, CO and an adatom, a finer k-mesh than the energies' moved an energy of adsorption by up to 0.009 eV (0.5%), a wider cell (where the site was the same) by 0.02 eV (0.9%), and more held layers by 0.06 eV (3.3%), where the percentages are of those energies' mean size. This face is as it was cut. A real clean Ir(100) takes on a denser, nearly hexagonal top layer, which many adsorbates undo, and which wasn't calculated.", "series": ["Thermal ALD on Ir(100) with O2 and then H2, in which the metal's precursor changes", "Thermal ALD on Ir(100) from Ir(cod)Cp, in which the co-reactant changes", "Thermal ALD from Ir(cod)Cp and O2 and then H2, in which the film or its face changes"], "conditions": "Ir(cod)Cp at 10 Pa for 2 s, then O2 at 100 Pa for 10 s, then H2 at 100 Pa for 10 s, each followed by 5 s in vacuum.", "method": {"slab": "The slab was cut from the crystal at rev-vdW-DF2's lattice (a = 3.859 Å), and is 7.7 Å thick, with its lowest 60% of atoms held. In rev-vdW-DF2 its surface energy is 22% above that of the lowest face that was tried, (111).", "dft": "Plane-wave PAW DFT in our DFT code. Each adsorbed fragment and each step was calculated alone on a slab about 11 to 14 Å wide. Learned potentials proposed poses and paths, and rev-vdW-DF2 gave the structures and the adsorbates' harmonic vibrations. r²SCAN+rVV10, optB88-vdW and RPBE are single points on those. optB88-vdW is close kin to rev-vdW-DF2, so their agreement shows little. RPBE has no dispersion, and can leave a molecule unbound on those structures, which acts as a false barrier to its landing, so its kinetics means little for bulky precursors.", "network": "The steps were listed by rule: the loss of each ligand, the scissions of small fragments, chosen transfers of H and of ligands, and the ways to volatile products. A step outside that list may be faster. A metal complex or silane that any of our cycles doses is taken only in the pose in which it lands, even where a step makes it on the face. Some have a form that is lower by 0.2 to about 2 eV, so such a step can be far too slow. A larger ligand breaks down only by the one or two routes that a rough search with the learned potential PET-MAD found easiest, and takes H in one order. That choice matters: for one Ru precursor, adding other cycles' carbon fragments cut the growth 7 to 600 times, and the precursor's own deposition thousands of times.", "rates": "Harmonic transition-state theory, on the adsorbates' own modes less a saddle's lowest, with those under 50 cm⁻¹ raised to that, and ideal gases with their full entropy. There's no tunnelling, and equivalent paths count once. Diffusion and a molecule's landing in its adsorbed state are assumed to have no barrier. An atom joins or leaves a solid, with no barrier, as a bare adatom. On a flat face a lone one usually lies well above the solid, so the last ligand may leave more easily at a real step or island. A metal atom can also do so with one of the face's O, as at a kink, and in a further run with one halogen. Either can give etching, which may or may not be real. Where DFT's layers of a compound film's own elements, or of Al or Zn, gather into islands, atoms also pass straight between those and the solids, which can speed etching as well as growth, though a step's values are a lone adatom's. Other atoms first have to leave theirs.", "simulation": "Our own mean-field rate equations, with 15 sites a nm² and nothing fitted to measurements, ran from the clean face for up to 100 cycles. Residues can go on building up for thousands, so even a growth that isn't marked as still changing may later fall, or stop. By-products never return, one with a metal, Si or B but no C or H leaves no faster than its vapour pressure in that functional allows (where it isn't also a reactant, and the calculated solids and 100 Pa of O2 can make it up; RPBE's is often many powers of ten above the others', and can give false etching), and the face keeps its structure. In a cycle, residues stay on top and block the face, and a solid that their chemical potentials favour is only noted. The precursor was also run by itself, on the steps that all its cycles on this face share, and once more with its metal's carbides, nitrides, oxides and phosphides free to grow and one atomic layer of the film within reach. Any carbon of its own can also become graphite, with no barrier, in a third such run, and in no other. In those three its own O, and its N except on a nitride, are crowded as its other fragments are. No other solid has a surface of its own, so the model can miss the growth of an oxide that ends a real window. The cycles ended sooner only where they repeated exactly, or were very slow to integrate. Any others are marked as still changing if their deposit varied by over 5% plus 0.005 atoms a nm² in the last 30, unless they swing. A swing's mean can depend on the time steps. Bare foreign adatoms that are under 1e-20 a site name no solid, unless the face also holds islands of them, or bare carbon chains.", "crowding": "A fragment's binding weakens as in DFT's layers of it, or of one with the same two or more atoms other than H, and steeply beyond the densest, which a small cell can make too sharp for a large ligand. Any other, and NH3, is raised by the layer's spreading pressure times its van der Waals footprint, and if it's volatile by at most its binding. Any attraction in DFT's layers is left out, unless single atoms gather into islands. A gas with a calculated vapour pressure counts as volatile above 1e-4 Pa, a sharp switch that can itself start or stop the growth. Only this cycle's own layers lend their curves, so another cycle on this face may crowd the same fragment differently. A molecule that may lie on top of the layer takes almost no room, so one that evaporates slowly can pile up past a layer. A metal complex's saddle is raised as its reactants are, and any other by the mean of its two sides. There are no hydrogen bonds between unlike species, so NH3 and H2O are hindered too much. In 5678 of our rev-vdW-DF2 calculations of a fragment or a saddle in a layer of another, made after this rule was chosen, the mean rise was 0.52 eV, and 0.80 eV by this rule, whose mean error was 0.50 eV (77% of the rises' mean size). 40% of those layers were of O, CO, Cl or F, and 75% on pure metals. A full layer can jam, since a step's products need their whole size in it, which can give a false lack of growth. Growth can be very sensitive to those sizes: making one residue 7% smaller cut one cycle's a hundredfold, and giving fragments that differ only in H their own sizes, in place of one, moved some onsets by over 200 K, in several functionals alike. The model also assumes that H crowds only H, that bare metal atoms crowd only each other, that a co-reactant's own O, N, halogen, Si, B, Al or Zn species crowd only each other (but for O beside a halide or oxide precursor), and that all the rest crowd each other. In DFT's layers those groups do crowd each other. The assumption stands in for a real layer's defects and for reactions on top of it, so the groups' amounts can add up to more than a real face holds. One further run has a single group. Where a layer was calculated in two cells, and its lone fragment binds more strongly in the wider one than in the narrower, that gain is left out, as is any smaller repulsion."}, "checks_against_measurements": ["This model missed our pass mark against published processes (70% of each outcome right, and temperatures within 50 K, better than guessing their median and 75% in order). So did an earlier version, whose cases guided its changes. It ran at its own doses, on flat faces, and is fitted to no case, but wasn't built blind to any. Growth counted, self-limited or not, at any temperature that the paper tried, unless one foreign solid stayed favoured. The figures are rev-vdW-DF2's. Its new cases are too few for a pass. Of 6 processes that grew the metal, it grew it in 3, but all of those are just old cases with one more dose. In 6 that grew an oxide or a nitride, it grew no metal, but nothing else either. For 7 precursors, its temperatures of decomposition were a mean 219 K from the published ones (42% of the absolute temperature; +162 K with its sign), or 120 K (23%; +40 K) if their carbon can become graphite, against 85 K for guessing their median. Many of the published ones are only upper bounds, and one is disputed. On the old cases, which are no test of the changes, it grew the metal in 19 of the 24 that did (RPBE in 4, and rev-vdW-DF2 in 2 if every adsorbate crowds every other), and wrongly in 3 of the 11 that didn't. It was off by 78 K (16%; +58 K) in 18 lowest reported temperatures of growth, against 47 K for guessing, and by 267 K (50%; +255 K) in 8 of decomposition, or 126 K (24%; +37 K) with graphite, against 86 K. Temperatures outside 50 to 650 °C count as those ends, and without graphite 9 of the 15 precursors didn't decompose below 650 °C. Most of the processes that grew the metal burn the ligands of Ru, Rh or Ir, and none confirms the model's growth from a chloride, or of a silicide or an aluminide.", "The model also missed our pass mark on published processes for Co, Cu, Ni, Pt, W and four nitrides, with no silicide or aluminide among them. They were listed beforehand, but the model was then changed after runs on closely related cycles, and a few weren't calculated. In rev-vdW-DF2 it grew the metal in 13 of 15 that did (7 if every adsorbate crowds every other, and 4 in RPBE), though two of those were only a Cu precursor's own decomposition. The count stayed at 13 until more of nitrogen's steps were added, which made it 14, but that came after these results had been seen, so the gain is no test. It grew the metal in just 2 of 12 more that had been set aside as poorer tests. It grew a conducting nitride in 2 of 10 that did, and only from 450 °C. Of 28 that gave an oxide, another nitride or nothing, it wrongly grew the conductor in 11 (4 with that crowding), and nothing in 14. With O₂ or O₃ as the only co-reactant, all 12 processes of Co, Cu, Ni and W really gave oxides, but it gave the metal in 7. It was off by a mean 122 K (23% of the absolute temperature; +89 K with its sign) in 11 lowest reported temperatures of growth, most of all on the nitrides, against 79 K for guessing their median. In 11 temperatures of decomposition, many only bounds and none on Cu or Ni, it was off by 264 K (51%; +264 K), or 135 K (26%; +84 K) with graphite, against 66 K. Those figures count as 650 °C the 2 that didn't grow below that, and the 7 that didn't decompose (1 with graphite).", "Against the tabulated enthalpies of 26 whole reactions of 12 precursors (halides, carbonyls and RuO₄), for each molecule of precursor, the mean absolute error was 1.57 eV (47% of the mean size) in rev-vdW-DF2, 1.59 (47%) in r²SCAN+rVV10, 1.94 (57%) in optB88-vdW and 1.76 (52%) in RPBE. Every one was too far uphill in every method, so the methods' spread doesn't show this error. VASP repeated three of them in all but RPBE, and was a further 0.05 to 0.36 eV uphill (2% to 13% of the error). In rev-vdW-DF2, 93 differences between them of over 0.3 eV (5.1 on average) were 15% off, and 95% had the right sign. So rev-vdW-DF2 missed our pass mark (0.5 eV and 15%). For 3 that burn two precursors' ligands, the mean absolute error was 5.53 eV (8.9% of the mean size) in rev-vdW-DF2, 4.46 (7.1%) in r²SCAN+rVV10, 5.67 (9.1%) in optB88-vdW and 4.88 (7.8%) in RPBE. So rev-vdW-DF2 missed our pass mark (the same).", "Against 15 barriers of small molecules on Ru, Rh, Ir and NiAl, derived from measurements (three are those of functionals that match molecular beams, one of them RPBE), the mean absolute error was 0.41 eV (46% of the mean size) in rev-vdW-DF2, 0.50 (55%) in r²SCAN+rVV10, 0.35 (39%) in optB88-vdW and 0.16 (18%) in RPBE. On average rev-vdW-DF2 put the 7 from the gas 0.56 eV (77%) too low, the 5 splittings on the surface 0.29 eV (31%) too low and the 3 recombinations 0.28 eV (22%) too high. In rev-vdW-DF2, 29 differences between them of over 0.2 eV (0.87 on average) were 58% off, and 86% had the right sign. So rev-vdW-DF2 missed our pass mark (0.2 eV and 25%, with differences under 50% off and 85% right in sign). RPBE met it. Trends between faces are barely tested. No measured case had a halogen, a precursor or a large ligand, or was on Mo or a silicide.", "Against 9 binding energies of H, O and small molecules on Ru, Rh and Ir, derived from measurements, the mean absolute error was 0.33 eV (29% of the mean size) in rev-vdW-DF2, 0.49 (43%) in r²SCAN+rVV10, 0.33 (29%) in optB88-vdW and 0.29 (25%) in RPBE. In rev-vdW-DF2, all of them were too strong. RPBE's error is mostly that of NH₃ and two alkanes, which it binds too weakly or not at all. In rev-vdW-DF2, 7 differences between them of over 0.2 eV (0.61 on average) were 25% off, and 100% had the right sign. So rev-vdW-DF2 missed our pass mark (0.2 eV and 25%, with differences under 50% off and 85% right in sign). Trends between faces are barely tested. No measured case had a halogen, a precursor or a large ligand, or was on Mo or a compound."], "this_network": {"fragments": 160, "steps": {"with a saddle": 262, "with no saddle on their lowest proposed path": 4, "with an estimated top": 8, "dropped, since a fragment of theirs falls apart by itself": 1, "left out for want of a value": 1}, "layers": 13, "left_out": ["C2H5* → CH3* + CH2*"]}, "how_steps_are_given": "Each functional's list is the reaction energy and the barrier (electronic, in eV), and log10 of the rate constant per second at 200, 300 and 400 °C. All are for the bare face, and count from reactants that lie apart, so crowding changes them. A rate is the constant times each reactant's coverage, and a landing's is for one site at its dose's pressure. The bonds and the prefactor are rev-vdW-DF2's, and the prefactor goes with the electronic barrier at 300 °C. The lists of fastest steps rank only scissions, chosen transfers and desorption, and not additions or most other reverse steps, which may be faster.", "cycle": {"simulation": "rev-vdW-DF2's at 300 °C", "outcome": "self-limited growth", "its last cycle's balance for each Ir atom, to two figures, without traces but with side reactions, which an endless supply of gas can make huge": "Ir(cod)Cp(g) + 2.9 H2(g) + 19 O2(g) → Ir(s) + 13 CO2(g) + 12 H2O(g)", "route": "One closed route along that cycle's net flows, for one unit of Ir. Others run beside it, so its net reaction needn't be the balance. On balance this route takes up no H2.", "net": {"reaction": "Ir(cod)Cp(g) + 69/4 O2(g) → Ir(s) + 13 CO2(g) + 17/2 H2O(g)", "electronic energy, and free energy at 200, 300 and 400 °C with each gas at 1 bar, in eV": {"rev-vdW-DF2": [-72.23, -73.93, -74.37, -74.82], "r²SCAN+rVV10": [-71.53, -73.23, -73.67, -74.13], "optB88-vdW": [-72.27, -73.98, -74.42, -74.87], "RPBE": [-71.38, -73.09, -73.53, -73.98]}, "agreement": "The functionals agree on the sign at 300 °C, where they differ by up to 0.89 eV, or 1% of its mean size.", "by_other_methods": {"about": "Enthalpy at 298 K, partly from measurement. The gases and the solid's free atoms are in each method, in Gaussians, with rev-vdW-DF2's vibrations. The atoms condense by their elements' measured enthalpies of sublimation (CRC Handbook, 2000), and a compound forms from its elements in rev-vdW-DF2. It has no spin–orbit coupling, whose lowering of a heavy atom would put deposition further downhill. No rate or simulation uses it. Against the tabulated enthalpies of 12 reductions of gaseous halides and oxides by H₂, the mean absolute error was 0.46 eV (20% of the mean size) in ωB97M-V, 0.55 (23%) in ωB97M(2) and 0.35 (15%) in CCSD(T). So ωB97M-V missed our pass mark (0.5 eV and 15%). On the 26 reactions by which the slabs' methods were checked, the mean absolute error was 0.72 eV (21% of the mean size) in ωB97M-V, 0.85 (25%) in ωB97M(2) and 0.32 (9.4%) in CCSD(T). On the 3 that burn ligands, the mean absolute error was 1.68 eV (2.7% of the mean size) in ωB97M-V, 1.68 (2.7%) in ωB97M(2) and 0.32 (2.1%) in CCSD(T) (on the 1 that gave a value). No scored case had Rh or Ir.", "enthalpy_at_25_°C_eV": {"CCSD(T)": -76.01, "ωB97M-V": -74.83, "ωB97M(2)": -74.4}}}, "doses": [{"dose": "Ir(cod)Cp", "sum": "Ir(cod)Cp(g) → Ir(s) + CCHCHCCCHCHC* + CHCHCCHC* + 5 H2(g)", "steps": [{"step": "Ir(cod)Cp(g) → Ir(cod)(Cp)*", "rev-vdW-DF2": [-1.78, 0.0, 3.6, 3.6, 3.5], "r²SCAN+rVV10": [-2.21, 0.0, 3.6, 3.6, 3.5], "optB88-vdW": [-1.71, 0.0, 3.6, 3.6, 3.5], "RPBE": [-0.07, 0.0, -0.5, -0.5, -0.5]}, {"step": "Ir(cod)(Cp)* → Ir(cod)* + (Cp)*", "note": "Its top is the highest of several saddles.", "rev-vdW-DF2": [-3.95, 0.22, 10.1, 10.4, 10.7], "r²SCAN+rVV10": [-4.2, 0.21, 10.1, 10.5, 10.7], "optB88-vdW": [-3.96, 0.22, 10.1, 10.5, 10.7], "RPBE": [-3.29, 0.19, 10.4, 10.7, 10.9], "bonds_at_the_saddle": "Ir–C 2.33 Å", "log10_prefactor": 12.4}, {"step": "Ir(cod)* → Ir(cyclo[CCH2CH2CHCHCH2CH2CH])* + H*", "rev-vdW-DF2": [-0.24, 0.55, 8.3, 9.1, 9.6], "r²SCAN+rVV10": [-0.46, 0.46, 9.3, 9.9, 10.3], "optB88-vdW": [-0.04, 0.7, 6.7, 7.7, 8.4], "RPBE": [0.33, 0.92, 4.4, 5.8, 6.8], "bonds_at_the_saddle": "C–H 1.43 Å", "log10_prefactor": 13.9}, {"step": "Ir(cyclo[CCH2CH2CHCHCH2CH2CH])* → Ir* + cyclo[CCH2CH2CHCHCH2CH2CH]*", "note": "In DFT further bonds parted beyond its top.", "rev-vdW-DF2": [0.47, 2.0, 3.9, 5.3], "r²SCAN+rVV10": [0.46, 1.11, 2.6, 4.5, 5.7], "optB88-vdW": [0.44, 1.26, 1.0, 3.1, 4.6], "RPBE": [0.76, 1.67, -3.3, -0.5, 1.6], "bonds_at_the_saddle": "Ir–C 2.31 Å", "log10_prefactor": 14.2}, {"step": "cyclo[CCH2CH2CHCHCH2CH2CH]* → cyclo[CCCH2CH2CHCHCH2CH2]* + H*", "rev-vdW-DF2": [-0.8, 0.12, 12.7, 12.8, 12.8], "r²SCAN+rVV10": [-0.87, 0.08, 13.0, 13.0, 13.1], "optB88-vdW": [-0.7, 0.16, 12.2, 12.4, 12.5], "RPBE": [-0.66, 0.16, 12.2, 12.3, 12.5], "bonds_at_the_saddle": "C–H 1.45 Å", "log10_prefactor": 13.8}, {"step": "cyclo[CCCH2CH2CHCHCH2CH2]* → cyclo[CCCH2CH2CCHCH2CH2]* + H*", "rev-vdW-DF2": [-0.44, 0.19, 11.9, 12.1, 12.3], "r²SCAN+rVV10": [-0.63, 0.16, 12.3, 12.4, 12.5], "optB88-vdW": [-0.42, 0.26, 11.2, 11.6, 11.8], "RPBE": [-0.45, 0.26, 11.2, 11.5, 11.8], "bonds_at_the_saddle": "C–H 1.53 Å", "log10_prefactor": 13.8}, {"step": "cyclo[CCCH2CH2CCHCH2CH2]* → cyclo[CCCH2CH2CCCH2CH2]* + H*", "rev-vdW-DF2": [-0.57, 0.11, 12.9, 12.9, 12.9], "r²SCAN+rVV10": [-0.53, 0.2, 11.9, 12.1, 12.2], "optB88-vdW": [-0.5, 0.18, 12.1, 12.2, 12.4], "RPBE": [-0.44, 0.22, 11.7, 11.9, 12.1], "bonds_at_the_saddle": "C–H 1.46 Å", "log10_prefactor": 13.9}, {"step": "cyclo[CCCH2CH2CCCH2CH2]* → cyclo[CCCH2CH2CCCH2CH]* + H*", "rev-vdW-DF2": [-0.18, 0.83, 6.0, 7.3, 8.2], "r²SCAN+rVV10": [-0.3, 0.66, 7.8, 8.8, 9.4], "optB88-vdW": [-0.1, 0.91, 5.2, 6.6, 7.6], "RPBE": [-0.09, 0.88, 5.4, 6.8, 7.8], "bonds_at_the_saddle": "C–H 1.55 Å", "log10_prefactor": 14.6}, {"step": "cyclo[CCCH2CH2CCCH2CH]* → cyclo[CCCH2CH2CCCHCH]* + H*", "rev-vdW-DF2": [-0.14, 1.13, 3.8, 5.6, 6.9], "r²SCAN+rVV10": [-0.26, 1.06, 4.6, 6.3, 7.5], "optB88-vdW": [-0.09, 3.3, 5.2, 6.6], "RPBE": [-0.09, 1.17, 3.4, 5.3, 6.6], "bonds_at_the_saddle": "C–H 1.55 Å", "log10_prefactor": 15.6}, {"step": "cyclo[CCCH2CH2CCCHCH]* → cyclo[CCCH2CHCCCHCH]* + H*", "rev-vdW-DF2": [-0.08, 0.92, 4.6, 6.1, 7.1], "r²SCAN+rVV10": [-0.2, 0.89, 4.9, 6.3, 7.3], "optB88-vdW": [0.0, 1.01, 3.6, 5.3, 6.4], "RPBE": [0.04, 1.05, 3.3, 5.0, 6.2], "bonds_at_the_saddle": "C–H 1.35 Å", "log10_prefactor": 14.2}, {"step": "cyclo[CCCH2CHCCCHCH]* → CCH2CHCCCHCHC*", "rev-vdW-DF2": [-0.76, 1.25, 1.0, 3.2, 4.8], "r²SCAN+rVV10": [-0.9, 1.35, -0.1, 2.3, 4.0], "optB88-vdW": [-0.79, 1.19, 1.7, 3.8, 5.3], "RPBE": [-0.77, 1.22, 1.3, 3.5, 5.1], "bonds_at_the_saddle": "C–C 2.02 Å", "log10_prefactor": 14.2}, {"step": "CCH2CHCCCHCHC* → CCHCHCCCHCHC* + H*", "rev-vdW-DF2": [-0.18, 0.79, 6.2, 7.4, 8.3], "r²SCAN+rVV10": [-0.28, 0.78, 6.3, 7.5, 8.4], "optB88-vdW": [-0.1, 0.87, 5.3, 6.7, 7.7], "RPBE": [-0.06, 0.89, 5.1, 6.5, 7.5], "bonds_at_the_saddle": "C–H 1.47 Å", "log10_prefactor": 14.4}, {"step": "(Cp)* → CHCHCHCHCH*", "rev-vdW-DF2": [0.34, 0.94, 3.0, 4.7, 5.9], "r²SCAN+rVV10": [0.29, 0.91, 3.4, 5.0, 6.2], "optB88-vdW": [0.36, 0.99, 2.5, 4.3, 5.6], "RPBE": [0.38, 0.98, 2.6, 4.4, 5.6], "bonds_at_the_saddle": "C–C 1.98 Å", "log10_prefactor": 13.0}, {"step": "CHCHCHCHCH* → CHCHCCHCH* + H*", "note": "Its lowest proposed path had no saddle. Any further barrier is the height of a pose on that path over the lowest one.", "rev-vdW-DF2": [-0.85, 0.0, 13.0, 13.1, 13.1], "r²SCAN+rVV10": [-1.06, 0.0, 13.0, 13.1, 13.1], "optB88-vdW": [-0.8, 0.0, 13.0, 13.1, 13.1], "RPBE": [-0.77, 0.0, 13.0, 13.1, 13.1], "log10_prefactor": 13.1}, {"step": "CHCHCCHCH* → CHCHCCHC* + H*", "rev-vdW-DF2": [0.44, 1.2, 1.8, 3.9, 5.3], "r²SCAN+rVV10": [0.37, 1.21, 1.7, 3.8, 5.2], "optB88-vdW": [0.48, 1.25, 1.3, 3.4, 4.9], "RPBE": [0.5, 1.24, 1.3, 3.4, 4.9], "bonds_at_the_saddle": "C–H 1.46 Å", "log10_prefactor": 14.4}, {"step": "2 H* → H2*, with no saddle by assumption", "times": "5", "note": "Many starts of H2* fell apart as they relaxed on the learned potential PET-MAD, so the simulation lets it split and rejoin with no saddle, beside any path that has one. DFT didn't test that.", "reaction_energy_eV": {"rev-vdW-DF2": 1.24, "r²SCAN+rVV10": 1.51, "optB88-vdW": 1.13, "RPBE": 1.04}}, {"step": "H2* → H2(g)", "times": "5", "rev-vdW-DF2": [0.05, 0.05, 11.7, 11.6, 11.6], "r²SCAN+rVV10": [0.07, 0.07, 11.5, 11.5, 11.4], "optB88-vdW": [0.06, 0.06, 11.5, 11.5, 11.5], "RPBE": [-0.03, 0.0, 12.6, 12.3, 12.2], "log10_prefactor": 12.1}, {"step": "Ir* → Ir(s)", "reaction_energy_eV": {"rev-vdW-DF2": -0.85, "r²SCAN+rVV10": -0.91, "optB88-vdW": -0.74, "RPBE": -0.7}}]}, {"dose": "O2", "sum": "CCHCHCCCHCHC* + CHCHCCHC* + 69/4 O2(g) → 13 CO2(g) + 7/2 H2O(g) + 5 O*", "steps": [{"step": "CCHCHCCCHCHC* → CHCHCCCHCHC* + C*", "rev-vdW-DF2": [-0.45, 1.45, -1.2, 1.4, 3.2], "r²SCAN+rVV10": [-0.53, 1.59, -2.7, 0.2, 2.2], "optB88-vdW": [-0.36, 1.48, -1.5, 1.2, 3.0], "RPBE": [-0.43, 1.39, -0.5, 2.0, 3.7], "bonds_at_the_saddle": "C–C 2.02 Å", "log10_prefactor": 14.2}, {"step": "CHCHCCCHCHC* → CCHCHCC* + C2H2*", "rev-vdW-DF2": [-0.05, 1.35, -0.7, 1.7, 3.4], "r²SCAN+rVV10": [-0.14, 1.39, -1.1, 1.4, 3.2], "optB88-vdW": [-0.06, 1.36, -0.9, 1.6, 3.3], "RPBE": [-0.1, 1.36, -0.9, 1.6, 3.3], "bonds_at_the_saddle": "C–C 2.02 Å", "log10_prefactor": 13.6}, {"step": "CCHCHCC* → CCHCHC* + C*", "rev-vdW-DF2": [-0.43, 1.38, -0.4, 2.0, 3.8], "r²SCAN+rVV10": [-0.5, 1.5, -1.7, 1.0, 2.9], "optB88-vdW": [-0.3, 1.49, -1.6, 1.1, 3.0], "RPBE": [-0.45, 1.35, -0.1, 2.3, 4.0], "bonds_at_the_saddle": "C–C 1.87 Å", "log10_prefactor": 14.2}, {"step": "O2(g) → O2*", "times": "69/4", "rev-vdW-DF2": [-2.0, 0.0, 5.2, 5.1, 5.1], "r²SCAN+rVV10": [-1.94, 0.0, 5.2, 5.1, 5.1], "optB88-vdW": [-2.02, 0.0, 5.2, 5.1, 5.1], "RPBE": [-1.32, 0.0, 5.2, 5.1, 5.1]}, {"step": "O2* → 2 O*, with no saddle by assumption", "times": "69/4", "note": "Many starts of O2* fell apart as they relaxed on the learned potential PET-MAD, so the simulation lets it split and rejoin with no saddle, beside any path that has one. DFT didn't test that.", "reaction_energy_eV": {"rev-vdW-DF2": -2.23, "r²SCAN+rVV10": -2.42, "optB88-vdW": -2.26, "RPBE": -2.06}}, {"step": "CHCHCCHC* + O* → CHCHCCHCO*", "rev-vdW-DF2": [-0.2, 0.89, 3.3, 5.0, 6.1], "r²SCAN+rVV10": [-0.11, 0.98, 2.4, 4.2, 5.5], "optB88-vdW": [-0.18, 0.92, 3.1, 4.7, 5.9], "RPBE": [-0.39, 0.9, 3.3, 4.9, 6.1], "bonds_at_the_saddle": "C–O 2.02 Å", "log10_prefactor": 12.8}, {"step": "CHCHCCHCO* → CHCHCCH* + CO*", "rev-vdW-DF2": [-0.98, 0.33, 9.8, 10.4, 10.8], "r²SCAN+rVV10": [-1.05, 0.32, 10.0, 10.5, 10.9], "optB88-vdW": [-1.0, 0.36, 9.5, 10.1, 10.6], "RPBE": [-1.15, 0.33, 9.8, 10.4, 10.8], "bonds_at_the_saddle": "C–C 1.85 Å", "log10_prefactor": 13.3}, {"step": "CHCHCCH* + O* → CHCHCCHO*", "rev-vdW-DF2": [0.0, 1.12, 1.0, 3.1, 4.6], "r²SCAN+rVV10": [-0.09, 1.17, 0.5, 2.7, 4.3], "optB88-vdW": [-0.01, 1.08, 1.5, 3.5, 5.0], "RPBE": [0.04, 1.14, 0.9, 3.0, 4.5], "bonds_at_the_saddle": "C–O 2.17 Å", "log10_prefactor": 13.0}, {"step": "CHCHCCHO* → CHCHCCO* + H*", "rev-vdW-DF2": [0.07, 0.73, 8.1, 9.2, 10.0], "r²SCAN+rVV10": [0.16, 0.89, 6.4, 7.8, 8.8], "optB88-vdW": [0.1, 0.74, 8.0, 9.1, 9.9], "RPBE": [-0.14, 0.48, 10.8, 11.5, 11.9], "bonds_at_the_saddle": "C–H 1.58 Å", "log10_prefactor": 15.6}, {"step": "CHCHCCO* → CHCHC* + CO*", "rev-vdW-DF2": [-0.62, 0.45, 8.8, 9.7, 10.2], "r²SCAN+rVV10": [-0.75, 9.2, 10.0, 10.5], "optB88-vdW": [-0.68, 0.44, 9.0, 9.8, 10.3], "RPBE": [-0.78, 0.45, 8.9, 9.7, 10.2], "bonds_at_the_saddle": "C–C 1.94 Å", "log10_prefactor": 13.6}, {"step": "CCHCHC* + O* → CCHCHCO*", "rev-vdW-DF2": [-0.09, 1.01, 1.8, 3.6, 4.9], "r²SCAN+rVV10": [0.03, 1.08, 1.0, 3.0, 4.4], "optB88-vdW": [-0.21, 0.92, 2.7, 4.4, 5.6], "RPBE": [-0.31, 1.05, 1.4, 3.3, 4.7], "bonds_at_the_saddle": "C–O 2.13 Å", "log10_prefactor": 12.5}, {"step": "CCHCHCO* → CHCHC* + CO*", "rev-vdW-DF2": [-0.69, 0.79, 5.3, 6.8, 7.8], "r²SCAN+rVV10": [-0.83, 0.75, 5.7, 7.1, 8.0], "optB88-vdW": [-0.7, 0.82, 5.0, 6.5, 7.5], "RPBE": [-0.8, 0.77, 5.5, 6.9, 7.9], "bonds_at_the_saddle": "C–C 1.65 Å", "log10_prefactor": 13.7}, {"step": "CHCHC* + O* → CHCHCO*", "times": "2", "rev-vdW-DF2": [-0.12, 0.76, 4.9, 6.2, 7.2], "r²SCAN+rVV10": [-0.05, 0.88, 3.6, 5.2, 6.3], "optB88-vdW": [-0.09, 0.78, 4.6, 6.0, 7.0], "RPBE": [-0.29, 0.82, 4.2, 5.7, 6.8], "bonds_at_the_saddle": "C–O 2.00 Å", "log10_prefactor": 12.9}, {"step": "CHCHCO* → C2H2* + CO*", "times": "2", "rev-vdW-DF2": [-1.49, 0.05, 12.3, 12.4, 12.5], "r²SCAN+rVV10": [-1.59, 0.04, 12.5, 12.6, 12.6], "optB88-vdW": [-1.53, 0.07, 12.2, 12.3, 12.3], "RPBE": [-1.63, 0.05, 12.3, 12.4, 12.5], "bonds_at_the_saddle": "C–C 1.70 Å", "log10_prefactor": 12.9}, {"step": "C2H2* + O* → CHCHO*", "times": "3", "rev-vdW-DF2": [0.42, 1.32, -1.3, 1.1, 2.9], "r²SCAN+rVV10": [0.38, 1.36, -1.8, 0.8, 2.6], "optB88-vdW": [1.33, -1.4, 1.1, 2.8], "RPBE": [0.44, 1.35, -1.7, 0.8, 2.6], "bonds_at_the_saddle": "C–O 1.91 Å", "log10_prefactor": 12.7}, {"step": "CHCHO* → HCO* + CH*", "times": "3", "rev-vdW-DF2": [-0.62, 1.0, 3.1, 4.8, 6.1], "r²SCAN+rVV10": [-0.67, 1.11, 1.9, 3.9, 5.3], "optB88-vdW": [-0.52, 1.01, 3.0, 4.8, 6.1], "RPBE": [-0.6, 0.88, 4.4, 5.9, 7.0], "bonds_at_the_saddle": "C–C 1.88 Å", "log10_prefactor": 13.7}, {"step": "HCO* → CO* + H*", "times": "6", "rev-vdW-DF2": [-0.87, 0.71, 7.1, 8.4, 9.3], "r²SCAN+rVV10": [-0.95, 0.84, 5.7, 7.2, 8.3], "optB88-vdW": [-0.91, 0.65, 7.7, 8.9, 9.7], "RPBE": [-1.19, 10.3, 11.0, 11.5], "bonds_at_the_saddle": "C–H 1.17 Å", "log10_prefactor": 14.6}, {"step": "CH* + O* → HCO*", "times": "3", "rev-vdW-DF2": [0.26, 0.91, 2.9, 4.6, 5.8], "r²SCAN+rVV10": [0.32, 1.0, 1.9, 3.8, 5.1], "optB88-vdW": [0.23, 0.84, 3.7, 5.2, 6.3], "RPBE": [0.28, 0.93, 2.7, 4.4, 5.7], "bonds_at_the_saddle": "C–O 1.99 Å", "log10_prefactor": 12.6}, {"step": "C* + O* → CO*", "times": "2", "rev-vdW-DF2": [-0.7, 1.42, -2.4, 0.2, 2.1], "r²SCAN+rVV10": [-0.64, 1.54, -3.7, -0.9, 1.2], "optB88-vdW": [-0.81, 1.34, -1.6, 0.9, 2.7], "RPBE": [-1.04, 1.44, -2.6, 0.1, 2.0], "bonds_at_the_saddle": "C–O 2.00 Å", "log10_prefactor": 12.7}, {"step": "CO* + O* → CO2*", "times": "13", "rev-vdW-DF2": [0.86, 0.95, 2.3, 4.0, 5.2], "r²SCAN+rVV10": [0.84, 1.04, 1.4, 3.3, 4.6], "optB88-vdW": [0.95, 1.0, 1.4, 3.2, 4.5], "RPBE": [1.14, 1.14, -0.6, 1.6, 3.1], "bonds_at_the_saddle": "C–O 1.71 Å", "log10_prefactor": 12.4}, {"step": "CO2* → CO2(g)", "times": "13", "rev-vdW-DF2": [0.3, 0.3, 13.0, 13.1, 13.1], "r²SCAN+rVV10": [0.59, 0.59, 10.5, 11.6, 12.3], "optB88-vdW": [0.24, 0.24, 13.0, 13.1, 13.1], "RPBE": [-0.64, 0.0, 13.0, 13.1, 13.1], "log10_prefactor": 15.7}, {"step": "H* + O* → OH*", "times": "7", "rev-vdW-DF2": [-0.02, 0.82, 5.0, 6.5, 7.5], "r²SCAN+rVV10": [-0.02, 0.93, 3.8, 5.5, 6.7], "optB88-vdW": [-0.04, 0.86, 4.6, 6.1, 7.2], "RPBE": [-0.07, 0.84, 4.8, 6.2, 7.3], "bonds_at_the_saddle": "O–H 1.40 Å", "log10_prefactor": 13.6}, {"step": "2 OH* → H2O* + O*", "times": "7/2", "rev-vdW-DF2": [0.47, 0.47, 9.8, 10.8, 11.4], "r²SCAN+rVV10": [0.59, 0.59, 8.5, 9.7, 10.6], "optB88-vdW": [0.47, 0.47, 9.8, 10.8, 11.3], "RPBE": [0.35, 0.35, 10.9, 11.2, 11.5], "bonds_at_the_saddle": "O–H 1.22 Å, H–O 1.22 Å", "log10_prefactor": 14.9}, {"step": "H2O* → H2O(g)", "times": "7/2", "rev-vdW-DF2": [0.56, 0.56, 9.5, 10.3, 10.9], "r²SCAN+rVV10": [0.72, 0.72, 7.8, 9.0, 9.7], "optB88-vdW": [0.56, 0.56, 9.5, 10.3, 10.9], "RPBE": [0.14, 0.14, 13.0, 13.1, 13.1], "log10_prefactor": 15.3}]}, {"dose": "H2", "sum": "5 H2(g) + 5 O* → 5 H2O(g)", "steps": [{"step": "H2(g) → H2*", "times": "5", "rev-vdW-DF2": [-0.05, 0.0, 5.8, 5.7, 5.7], "r²SCAN+rVV10": [-0.07, 0.0, 5.8, 5.7, 5.7], "optB88-vdW": [-0.06, 0.0, 5.8, 5.7, 5.7], "RPBE": [0.03, 0.03, 5.8, 5.7, 5.7]}, {"step": "H2* → 2 H*, with no saddle by assumption", "times": "5", "note": "Many starts of H2* fell apart as they relaxed on the learned potential PET-MAD, so the simulation lets it split and rejoin with no saddle, beside any path that has one. DFT didn't test that.", "reaction_energy_eV": {"rev-vdW-DF2": -1.24, "r²SCAN+rVV10": -1.51, "optB88-vdW": -1.13, "RPBE": -1.04}}, {"step": "H* + O* → OH*", "times": "10", "values": "as above"}, {"step": "2 OH* → H2O* + O*", "times": "5", "values": "as above"}, {"step": "H2O* → H2O(g)", "times": "5", "values": "as above"}]}]}, "competing_reactions": {"fastest_steps_of_each_reactant_and_ligand": {"Ir(cod)(Cp)*": [{"step": "Ir(cod)(Cp)* + O* → Ir(cod)* + cyclo[CH(O)CHCHCHCH]*", "note": "Its top isn't a converged saddle, but is held where a learned potential's was.", "rev-vdW-DF2": [-3.19, 0.15, 10.9, 11.1, 11.3], "r²SCAN+rVV10": [-3.45, 0.14, 11.0, 11.2, 11.3], "optB88-vdW": [-3.2, 0.14, 11.0, 11.2, 11.3], "RPBE": [-2.48, 0.11, 11.4, 11.5, 11.6], "log10_prefactor": 12.4}, {"step": "Ir(cod)(Cp)* → Ir(cod)* + (Cp)*", "values": "as above"}, {"step": "Ir(cod)(Cp)* + O* → Ir(cyclo[CCHCHCHCH])(cod)* + OH*", "rev-vdW-DF2": [-3.7, 9.4, 9.9, 10.3], "r²SCAN+rVV10": [-4.03, 0.42, 9.3, 9.9, 10.2], "optB88-vdW": [-3.63, 0.48, 8.7, 9.4, 9.8], "RPBE": [-2.74, 0.64, 6.9, 7.9, 8.6], "bonds_at_the_saddle": "C–H 1.42 Å, H–O 1.18 Å", "log10_prefactor": 13.6}, {"step": "Ir(cod)(Cp)* → Ir(cod)Cp(g)", "rev-vdW-DF2": [1.78, 1.78, -1.1, 2.1, 4.4], "r²SCAN+rVV10": [2.21, 2.21, -5.7, -1.6, 1.1], "optB88-vdW": [1.71, 1.71, -0.5, 2.7, 4.8], "RPBE": [0.07, 0.07, 13.0, 13.1, 13.1], "log10_prefactor": 17.7}], "O2*": [{"step": "O2* → 2 O*", "rev-vdW-DF2": [-2.23, 0.08, 12.4, 12.5, 12.6], "r²SCAN+rVV10": [-2.42, 0.14, 11.7, 11.9, 12.1], "optB88-vdW": [-2.26, 0.06, 12.6, 12.7, 12.8], "RPBE": [-2.06, 0.08, 12.3, 12.5, 12.6], "bonds_at_the_saddle": "O–O 1.61 Å", "log10_prefactor": 13.2}, {"step": "O2* → O2(g)", "rev-vdW-DF2": [2.0, 2.0, -4.0, -0.4, 2.1], "r²SCAN+rVV10": [1.94, 1.94, -3.5, 0.0, 2.5], "optB88-vdW": [2.02, 2.02, -4.3, -0.6, 1.9], "RPBE": [1.32, 1.32, 3.2, 5.5, 7.1], "log10_prefactor": 17.1}], "H2*": [{"step": "H2* → 2 H*, with no saddle by assumption", "values": "as above"}, {"step": "H2* → H2(g)", "values": "as above"}], "cod*": [{"step": "cod* → cyclo[CH2CH2CHCHCH2CHCHCH]* + H*", "rev-vdW-DF2": [-0.71, 0.35, 9.4, 10.0, 10.4], "r²SCAN+rVV10": [-0.87, 0.33, 9.7, 10.2, 10.6], "optB88-vdW": [-0.64, 0.4, 8.9, 9.6, 10.0], "RPBE": [-0.58, 0.43, 8.6, 9.3, 9.8], "bonds_at_the_saddle": "C–H 1.18 Å", "log10_prefactor": 13.1}, {"step": "cod* → cyclo[CCH2CH2CHCHCH2CH2CH]* + H*", "rev-vdW-DF2": [-0.25, 0.53, 9.2, 9.9, 10.5], "r²SCAN+rVV10": [-0.43, 0.51, 9.4, 10.1, 10.6], "optB88-vdW": [-0.1, 0.6, 8.5, 9.3, 9.9], "RPBE": [-0.06, 0.6, 8.5, 9.4, 10.0], "bonds_at_the_saddle": "C–H 1.51 Å", "log10_prefactor": 14.6}, {"step": "cod* + O* → cyclo[CCH2CH2CHCHCH2CH2CH]* + OH*", "rev-vdW-DF2": [-0.27, 0.75, 6.1, 7.2, 8.1], "r²SCAN+rVV10": [-0.45, 0.76, 5.9, 7.1, 8.0], "optB88-vdW": [-0.14, 0.81, 5.4, 6.7, 7.6], "RPBE": [-0.13, 0.86, 4.9, 6.3, 7.2], "bonds_at_the_saddle": "C–H 1.37 Å, H–O 1.25 Å", "log10_prefactor": 13.8}, {"step": "cod* → cod(g)", "rev-vdW-DF2": [2.84, 2.84, -11.4, -6.1, -2.4], "r²SCAN+rVV10": [3.3, 3.3, -16.3, -10.1, -5.8], "optB88-vdW": [2.72, 2.72, -10.1, -5.0, -1.5], "RPBE": [0.82, 0.82, 10.1, 11.7, 12.7], "log10_prefactor": 18.9}], "(Cp)*": [{"step": "(Cp)* → CHCHCHCHCH*", "values": "as above"}, {"step": "(Cp)* + O* → cyclo[CCHCHCHCH]* + OH*", "rev-vdW-DF2": [0.54, 1.08, 1.6, 3.5, 4.8], "r²SCAN+rVV10": [0.5, 1.09, 1.6, 3.5, 4.8], "optB88-vdW": [0.56, 1.14, 1.0, 3.0, 4.4], "RPBE": [0.55, 1.15, 0.9, 2.9, 4.3], "bonds_at_the_saddle": "C–H 1.71 Å, H–O 1.05 Å", "log10_prefactor": 13.0}, {"step": "(Cp)* → cyclo[CCHCHCHCH]* + H*", "rev-vdW-DF2": [0.57, 1.29, 1.0, 3.2, 4.8], "r²SCAN+rVV10": [0.51, 1.31, 0.8, 3.0, 4.6], "optB88-vdW": [0.6, 1.32, 0.7, 2.9, 4.5], "RPBE": [0.62, 1.33, 0.7, 2.9, 4.5], "bonds_at_the_saddle": "C–H 1.62 Å", "log10_prefactor": 14.6}]}, "the_precursor_alone": {"about": "One dose and purge of the precursor on the clean face at 400 °C, in rev-vdW-DF2's simulation.", "gases_given_off_less_taken_up_per_nm2": {"H2(g)": 8.1, "Ir(cod)Cp(g)": -1.5}, "left_on_each_nm2": {"C*": 1.6, "CCHCHCCCHCHC*": 1.4, "CCHCHC*": 0.97, "CHCCHC*": 0.28, "CCHCHCC*": 0.13}, "one_of_its_routes": "Ir(cod)Cp(g) → Ir(s) + CCHCHCCCHCHC* + CHCCHC* + 11/2 H2(g) + C*", "steps": [{"step": "Ir(cod)Cp(g) → Ir(cod)(Cp)*", "values": "as above"}, {"step": "Ir(cod)(Cp)* → Ir(cod)* + (Cp)*", "values": "as above"}, {"step": "Ir(cod)* → Ir(cyclo[CCH2CH2CHCHCH2CH2CH])* + H*", "values": "as above"}, {"step": "Ir(cyclo[CCH2CH2CHCHCH2CH2CH])* → Ir* + cyclo[CCH2CH2CHCHCH2CH2CH]*", "values": "as above"}, {"step": "cyclo[CCH2CH2CHCHCH2CH2CH]* → cyclo[CCCH2CH2CHCHCH2CH2]* + H*", "values": "as above"}, {"step": "cyclo[CCCH2CH2CHCHCH2CH2]* → cyclo[CCCH2CH2CCHCH2CH2]* + H*", "values": "as above"}, {"step": "cyclo[CCCH2CH2CCHCH2CH2]* → cyclo[CCCH2CH2CCCH2CH2]* + H*", "values": "as above"}, {"step": "cyclo[CCCH2CH2CCCH2CH2]* → cyclo[CCCH2CH2CCCH2CH]* + H*", "values": "as above"}, {"step": "cyclo[CCCH2CH2CCCH2CH]* → cyclo[CCCH2CH2CCCHCH]* + H*", "values": "as above"}, {"step": "cyclo[CCCH2CH2CCCHCH]* → cyclo[CCCH2CHCCCHCH]* + H*", "values": "as above"}, {"step": "cyclo[CCCH2CHCCCHCH]* → CCH2CHCCCHCHC*", "values": "as above"}, {"step": "CCH2CHCCCHCHC* → CCHCHCCCHCHC* + H*", "values": "as above"}, {"step": "(Cp)* → CHCHCHCHCH*", "values": "as above"}, {"step": "CHCHCHCHCH* → CHCHCCHCH* + H*", "values": "as above"}, {"step": "CHCHCCHCH* → CHCHCCHC* + H*", "values": "as above"}, {"step": "CHCHCCHC* → CHCCHC* + CH*", "rev-vdW-DF2": [-0.4, 1.25, 0.4, 2.7, 4.2], "r²SCAN+rVV10": [-0.44, 1.28, 0.2, 2.5, 4.1], "optB88-vdW": [-0.26, 1.3, -0.1, 2.2, 3.9], "RPBE": [-0.42, 1.24, 0.6, 2.8, 4.4], "bonds_at_the_saddle": "C–C 2.03 Å", "log10_prefactor": 13.7}, {"step": "CH* → C* + H*", "rev-vdW-DF2": [0.09, 1.03, 3.5, 5.2, 6.5], "r²SCAN+rVV10": [0.01, 1.06, 3.3, 5.0, 6.3], "optB88-vdW": [0.13, 1.09, 2.9, 4.8, 6.1], "RPBE": [0.14, 1.08, 3.0, 4.8, 6.1], "bonds_at_the_saddle": "C–H 1.46 Å", "log10_prefactor": 14.3}, {"step": "2 H* → H2*, with no saddle by assumption", "times": "11/2", "values": "as above"}, {"step": "H2* → H2(g)", "times": "11/2", "values": "as above"}, {"step": "Ir* → Ir(s)", "values": "as above"}]}, "by_thermodynamics": {"about": "Each reactant's most favourable overall reaction by itself or with the film, whatever its rate, among the calculated solids and this network's gases, by rev-vdW-DF2's free energy at 300 °C.", "Ir(cod)Cp": {"reaction": "Ir(cod)Cp(g) → Ir(s) + 35/4 C(s) + 17/4 CH4(g)", "electronic energy, and free energy at 200, 300 and 400 °C with each gas at 1 bar, in eV": {"rev-vdW-DF2": [-5.72, -8.02, -8.45, -8.87], "r²SCAN+rVV10": [-5.9, -8.21, -8.64, -9.05], "optB88-vdW": [-5.9, -8.2, -8.63, -9.05], "RPBE": [-4.98, -7.28, -7.71, -8.12]}, "agreement": "The functionals agree on the sign at 300 °C, where they differ by up to 0.93 eV, or 11% of its mean size."}, "O2": {"reaction": "Ir(s) + O2(g) → IrO2(s)", "electronic energy, and free energy at 200, 300 and 400 °C with each gas at 1 bar, in eV": {"rev-vdW-DF2": [-2.81, -1.81, -1.61, -1.41], "r²SCAN+rVV10": [-2.98, -1.98, -1.78, -1.58], "optB88-vdW": [-3.06, -2.06, -1.87, -1.67], "RPBE": [-1.8, -0.8, -0.61]}}, "H2": "none"}, "decomposition_in_the_gas": {"method": "Single points in Gaussian bases in our DFT code, on PBE0-D3(BJ) structures, for the single steps that a search with the learned potential OrbMol-v2 found likeliest. Saddles have transition-state theory's rates, and bonds that break without one a ceiling, from rejoining at every collision. The rates are for 10 Pa of the vapour in 100 Pa of N2, and are forward ones alone, so less is lost where the products rejoin. Surfaces, chains and routes of several steps aren't counted, and can be far faster. Against 5 measured rates of silanes' and aluminium alkyls' eliminations at high pressure, the rates were off by a mean factor of 18.1 in ωB97M-V, 19.8 in PBE0-D3(BJ) and 86.0 in r²SCAN-D4. As free-energy barriers, in ωB97M-V, 8 differences between them of over 0.2 eV (0.68 on average) were 29% off, and 100% had the right sign. So ωB97M-V missed our pass mark (tenfold, with differences under 50% off and 85% right in sign). No transition metal's rate was checked, nor the slowing at low pressure. These rates aren't in the simulation.", "Ir(cod)Cp": {"fastest_at_400_°C": "Ir(cod)Cp → Ir(cyclo[CH2CH2CHCHCH2CHCHCH])Cp + H", "doubts": ["A cyclic diene can pass its hydrogens to the metal and on to another ligand, or lose them as H2, in several steps, which the total lacks."], "log10 of a ceiling on the calculated channels' forward rate per second at 200, 300 and 400 °C": {"ωB97M-V": [-25.0, -17.6, -12.3], "PBE0-D3(BJ)": [-23.2, -16.1, -11.0], "r²SCAN-D4": [-22.3, -15.3, -10.4], "ωB97M(2)": [-25.1, -17.7, -12.4]}}, "O2": {"fastest_at_400_°C": "O2 → 2 O", "log10 of a ceiling on the calculated channels' forward rate per second at 200, 300 and 400 °C": {"ωB97M-V": [-48.3, -38.7, -32.0], "PBE0-D3(BJ)": [-49.1, -39.4, -32.5], "r²SCAN-D4": [-51.4, -41.2, -34.1], "ωB97M(2)": [-47.9, -38.4, -31.7], "CCSD(T)": [-45.8, -36.6, -30.2]}}, "H2": {"fastest_at_400_°C": "H2 → 2 H", "log10 of a ceiling on the calculated channels' forward rate per second at 200, 300 and 400 °C": {"ωB97M-V": [-39.8, -31.6, -25.8], "PBE0-D3(BJ)": [-38.0, -30.1, -24.5], "r²SCAN-D4": [-39.4, -31.3, -25.6], "ωB97M(2)": [-39.8, -31.6, -25.8], "CCSD(T)": [-40.2, -31.9, -26.1]}}}}, "simulated_growth": {"about": "Simulated every 25 °C. Growth is the metal's atoms a nm² in the last cycle, and counts from 0.15. It's unlimited, as in chemical vapour deposition, if it's over 30 or if a dose of the precursor by itself still deposits over a quarter as much after 200 to 1,900 s of it, on the shared steps, which lack any traps or routes that this cycle's add. That deposit may then still be changing, by tenfold or more. What one reactant deposits otherwise is named at about that share, and etching is a net loss of the metal. Such rates assume an endless supply of gas. Self-limited growth needn't be saturated, since the cycle may clear the residues that stop a reactant by itself. A window is where growth is self-limited, the metal's share of the deposit is within 9 at.% of the film's, the precursor doesn't go on depositing with its residues, and no foreign solid is named. One is named only if it's favoured at the end of every dose (in unlimited growth, of the precursor's), among the elements and the incomplete set of compounds, nearly all binary, that were calculated. The face also has to hold over one atom a nm² of each of its foreign elements, even if only in whole ligands, so a solid may be favoured within a window too. Of several, the one that gains most for each of its atoms is named, though another may be more stable. Where the cycles swing, and no solid passes that test in all of them, one that passes it in over half of them is named. All four functionals put every checked deposition from a halide, a carbonyl or RuO4 too far uphill, by about half of its enthalpy's mean size, so a lack of growth, or etching, may be false even where they agree.", "doubt": "The precursor's carbon has no sink in the model's main runs, so any that stays shuts the face, and limits the growth by assumption. A lack of deposition by the precursor alone, or a window's upper end, is therefore no sign that it's stable. In the other limit, if its carbon can also become graphite with no barrier, which may be too easy, the precursor alone first goes on depositing at 300 °C in rev-vdW-DF2. Only bare C atoms and chains become graphite, so any other fragments can jam the face, and delay that by over 100 K. IrO2 or IrO3 leaves as fast as its vapour pressure in the model allows at 325 to 650 °C in rev-vdW-DF2; 500 to 650 °C in r²SCAN+rVV10; 350 to 650 °C in optB88-vdW. That rate is an upper bound, and the pressure can be several powers of ten off, so any etching, onset or end of growth there is unsure. Up to 400 °C the film is etched as IrO3 in only some functionals (375 to 400 °C in rev-vdW-DF2; 400 °C in optB88-vdW; 50 to 400 °C in RPBE), so that may be their error. At 50 °C that gas's vapour pressure is about 1e-21 Pa in rev-vdW-DF2, 1e-30 Pa in r²SCAN+rVV10, 1e-22 Pa in optB88-vdW and 1e2 Pa in RPBE.", "rev-vdW-DF2": {"outcomes": {"50 °C": "no growth of Ir", "75 to 100 °C": "no growth of Ir, with solid C favoured", "125 to 200 °C": "no growth of Ir", "225 to 350 °C": "self-limited growth", "375 to 650 °C": "etching"}, "°C": [100, 150, 200, 250, 300, 350, 400], "Ir in a cycle": [0, 0, 0.017, 1.7, 1.6, 1.2, -5.2], "Ir from the precursor alone, with no sink for its carbon": [0, 0, 0, 0, 0, 0, 0], "Ir from the precursor alone, if its residues can form solids, and its carbon graphite, with no barrier": [0, 0, 0, 0, 1.8, 3.3, 51], "C left in broken ligands by its first dose": [19, 22, 22, 22, 22, 21, 19], "at_200_°C_where_the_cycles_give_no_growth": {"left_on_each_nm2": {"CHCHCCCHCHC*": 2.6, "H*": 0.082}, "most_limiting_step": "CCHCHCCCHCHC* → CHCHCCCHCHC* + C*, in the dose and purge of O2. Its barrier on the bare face is 1.45 eV. Made ten times faster both ways, it raises the growth a few cycles later from 0.017 to 1.2, the most of 54 tried that pile up no residue. Over the last 20 of 200 more cycles the mean growth is 1.2 with that haste, and 0.017 without."}}, "r²SCAN+rVV10": {"outcomes": {"50 °C": "no growth of Ir", "75 to 100 °C": "no growth of Ir, with solid C favoured", "125 to 225 °C": "no growth of Ir", "250 to 550 °C": "self-limited growth", "575 to 650 °C": "etching"}, "°C": [100, 150, 200, 250, 300, 350, 400], "Ir in a cycle": [0, 0, 0, 0.9, 1.7, 1.7, 1.7], "Ir from the precursor alone, with no sink for its carbon": [0, 0, 0, 0, 0, 0, 0], "Ir from the precursor alone, if its residues can form solids, and its carbon graphite, with no barrier": [0, 0, 0, 0, 0.67, 0.011, 3.9], "C left in broken ligands by its first dose": [21, 22, 22, 22, 22, 22, 21], "at_225_°C_where_the_cycles_give_no_growth": {"left_on_each_nm2": {"H*": 4.6, "CHCHCCCHCHC*": 1.6, "CCHCHCCCHCHC*": 1.3}, "most_limiting_step": "CCHCHCC* → CCHCHC* + C*, in the dose and purge of O2. Its barrier on the bare face is 1.50 eV. Made ten times faster both ways, it raises the growth a few cycles later from 8.6e-05 to 0.00042, the most of 1 tried that pile up no residue. Over the last 20 of 200 more cycles the mean growth is 0.00016 with that haste, and 0.0001 without."}}, "optB88-vdW": {"outcomes": {"50 to 100 °C": "no growth of Ir", "125 °C": "no growth of Ir, with solid C favoured", "150 to 200 °C": "no growth of Ir", "225 to 375 °C": "self-limited growth", "400 to 650 °C": "etching"}, "°C": [100, 150, 200, 250, 300, 350, 400], "Ir in a cycle": [0, 0, 0, 1.7, 1.6, 1.5, -0.55], "Ir from the precursor alone, with no sink for its carbon": [0, 0, 0, 0, 0, 0, 0], "Ir from the precursor alone, if its residues can form solids, and its carbon graphite, with no barrier": [0, 0, 0.006, 0, 0.0053, 2.8, 24], "still_changing_in_the_last_cycle": "75 °C", "C left in broken ligands by its first dose": [14, 22, 22, 22, 22, 21, 20], "at_200_°C_where_the_cycles_give_no_growth": {"left_on_each_nm2": {"CCHCHCCCHCHC*": 1.6, "CHCHCCCHCHC*": 1.4}, "most_limiting_step": "CCHCHCC* → CCHCHC* + C*, in the dose and purge of O2. Its barrier on the bare face is 1.49 eV. Made ten times faster both ways, it raises the growth a few cycles later from 2.2e-05 to 7.2e-05, the most of 2 tried that pile up no residue. Over the last 20 of 200 more cycles the mean growth is 4.1e-05 with that haste, and 1.9e-05 without."}}, "RPBE": {"outcomes": {"50 to 650 °C": "etching"}, "°C": [100, 150, 200, 250, 300, 350, 400], "Ir in a cycle": [-20000, -13000000, -12000000, -10000000, -8800000, -7600000, -6500000], "Ir from the precursor alone, with no sink for its carbon": [0, 0, 0.013, 0, 0, 0, 0], "Ir from the precursor alone, if its residues can form solids, and its carbon graphite, with no barrier": [0, 0, 0.013, 0.009, 0.011, 0.016, 0.022], "C left in broken ligands by its first dose": [0.15, 0.24, 0.33, 0.42, 0.51, 0.63, 0.76]}, "rev-vdW-DF2, if every adsorbate crowds every other": {"50 to 75 °C": "no growth of Ir", "100 to 125 °C": "no growth of Ir, with solid C favoured", "150 °C": "no growth of Ir", "175 to 225 °C": "no growth of Ir, with solid C favoured", "250 to 275 °C": "self-limited growth", "300 to 325 °C": "self-limited growth, with solid C favoured", "350 °C": "self-limited growth", "375 to 650 °C": "etching"}}, "one_simulated_cycle": {"about": "Cycle 3 of rev-vdW-DF2's simulation at 300 °C, on each nm². Only the largest amounts are given.", "doses": [{"dose": "Ir(cod)Cp", "gases_given_off_less_taken_up": {"H2(g)": 8.5, "Ir(cod)Cp(g)": -1.7, "C2H2(g)": 0.017, "CH2CHCCH(g)": 0.011}, "left_after_its_purge": {"CCHCHCCCHCHC*": 1.7, "CHCHCCHC*": 0.67, "CHCCHC*": 0.55, "C*": 0.51, "CHCHCCHCH*": 0.15, "CCHCHCHC*": 0.13}}, {"dose": "O2", "gases_given_off_less_taken_up": {"O2(g)": -31, "CO2(g)": 22, "H2O(g)": 5.6, "CO(g)": 0.018, "IrO3(g)": 0.015}, "left_after_its_purge": {"O*": 13}}, {"dose": "H2", "gases_given_off_less_taken_up": {"H2(g)": -13, "H2O(g)": 13}, "left_after_its_purge": {}}]}, "simulated_window_up_to_400_°C": {"rev-vdW-DF2": "225 to 350 °C", "r²SCAN+rVV10": "250 to 400 °C", "optB88-vdW": "225 to 375 °C", "RPBE": "none", "agreement": "The functionals disagree on whether there is one.", "rev-vdW-DF2, if every adsorbate crowds every other": "250 to 275 and 350 °C", "rev-vdW-DF2, if the steps whose tops weren't found have no barrier": "225 to 350 °C", "what the precursor's own deposition leaves of each window if its carbon can also become graphite with no barrier": {"rev-vdW-DF2": "225 to 275 °C", "r²SCAN+rVV10": "250 to 275 and 350 to 375 °C", "optB88-vdW": "225 to 300 °C"}, "caveat": "Within rev-vdW-DF2's window, a long dose of the precursor by itself favours solid C. It might go on decomposing on that solid, which the model can't show, so a real window may end far lower.", "solids_within_a_cycle": "At 300 °C rev-vdW-DF2 favours solid C after Ir(cod)Cp, by 1.38 eV an atom; and IrO2 after O2, by 0.42 eV an atom. The model keeps such atoms on top, for another dose to remove, so a real film may be less pure, or that solid."}}